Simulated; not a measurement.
{"formula": "ScGa2", "space_group": "P6/mmm", "property": "orbital make-up of the electronic states", "method": {"name": "r²SCAN, with Löwdin's projections of the states", "program": "our DFT code", "known_error": "In our tests on 61 crystals, our DFT code and VASP agreed within 0.05 eV on a centre and 1 point on a share nine times in ten, but another choice of orbitals often changes a share by 10 to 60% of itself, and typically moves a centre by 0.1 eV, or by 0.3 for an early metal's d and 0.7 for a metal's p."}, "notes": ["Our DFT code projects the states on free atoms' orbitals, made orthogonal by Löwdin's method, and our own script averages over energy, so counts and shares are approximate.", "A shell's centre is the mean energy of the middle 80% of its filled states, over all its element's atoms, and its marks are the means around their 10% and 90% points. Its count includes its share of the bonds, so a formally empty shell has one too.", "Energies are from the Fermi level, and states are counted down to −17 eV. A shell may have gaps between its marks, so its centre is a mean and needn't be a level. Weight in a distant band can pull a mark far out, and the centre too.", "Densities of states are of both spins, and are converged to about 5%, except beside narrow peaks and in dips. Those at the Fermi level are averaged over about 0.1 eV, so beside a steep edge they take in its tail.", "The rest of the states lies in shells that aren't named, such as most elements' outer s, or in no orbital, as between the atoms. Most metals' empty p shells aren't projected on, so their neighbours' counts and shares take in part of that weight.", "The d shell of Sc is wide enough to take in part of the neighbours' states, so its weight in the filled states and at the Fermi level can be too high."], "structure": {"cell": {"a": 4.267, "c": 3.327}, "sites": [["Sc", "1a", 0, 0, 0], ["Ga", "2d", "1/3", "2/3", 0.5]], "relaxed_in": "r²SCAN", "starting_structure": "a calculated one from the Alexandria database"}, "values": {"filled_shells": {"Sc 3d": {"electrons_per_atom": 2.0, "centre_eV": -1.96, "lower_mark_eV": -6.4, "upper_mark_eV": -0.3}, "Ga 4s": {"electrons_per_atom": 1.0, "centre_eV": -7.6, "lower_mark_eV": -10.2, "upper_mark_eV": -3.5}, "Ga 4p": {"electrons_per_atom": 2.3, "centre_eV": -3.7, "lower_mark_eV": -8.3, "upper_mark_eV": -1.0}}, "states_at_the_fermi_level_per_eV_per_atom": 0.37, "mean_states_per_eV_per_atom_in_ranges_from_the_fermi_level": {"−1.5 to 0 eV": 0.41, "−0.3 to 0 eV": 0.36, "0 to 0.3 eV": 0.36, "0 to 1.5 eV": 0.46}, "shares_at_the_fermi_level_percent": {"Sc 3d": 61, "Ga 4p": 30, "Ga 4s": 6, "the rest": 3}, "states_at_the_fermi_level_per_eV_per_atom_of_its_element": {"Sc 3d": 0.67, "Ga 4s": 0.031, "Ga 4p": 0.17}}, "ground_state": {"method": "r²SCAN", "program": "our DFT code", "energy_above_hull_meV_per_atom": 12, "magnetic_order": "none"}, "notes_on_the_results": {"notes": ["Within 1.5 eV of the Fermi level the density of states, per eV and atom and averaged over about 0.1 eV, is highest (0.87) at the upper end of that range. Within 1.5 eV of the Fermi level it is lowest (0.30) at +0.55 eV.", "The remaining notes are on the crystal's structure and ground state.", "The crystal lies 12 meV per atom above another structure of this formula, a measured one (COD 1523235) in space group Imma."]}, "run_times": {"this_property": ["Our DFT code, r²SCAN single point with density of states (3 atoms, 1,100 k-points, 6,480-point k-mesh for the density of states): 15 s on 4 vCPUs (Intel Xeon)."]}}